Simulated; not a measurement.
{"material": "amorphous Zn₇₄Ge₂₆ oxide", "nominal_atomic_percent": {"Ge": 11.5, "O": 55.75, "Zn": 32.74}, "how_its_cells_were_made": "The learned potential PET-MAD-S 1.6 cooled 6 melts of about 100 atoms (starting temperature 3100 to 3700 K) at 69 to 81 K/ps, with its pressure corrected to DFT's, to 45% of their starting temperature, and then to 300 K in a few ps. VASP, in r²SCAN+rVV10 without spin, then relaxed each glass's atoms and volume at 0 K. Springs kept the hot anions from pairing. So fast a quench leaves more disorder than a real glass has, and the composition may really crystallise or unmix.", "cell": "Number 3 of 5. One cell's values scatter about the glass's.", "atoms_in_the_cell": {"Ge": 11, "O": 54, "Zn": 32}, "structure": {"method": "A learned potential's quench, last relaxed in r²SCAN+rVV10 by our DFT code.", "cubic_cell_side_angstrom": 10.667, "positions_angstrom": {"Ge": [[3.62, 5.3, 8.96], [0.36, 1.44, 6.39], [1.12, 7.37, 8.55], [2.37, 9.46, 0.19], [5.63, 1.61, 0.37], [9.03, 1.27, 2.29], [2.96, 10.49, 6.31], [5.22, 3.54, 5.76], [6.9, 9.68, 9.43], [8.2, 3.69, 0.04], [8.06, 8.94, 1.57]], "O": [[8.49, 3.98, 6.28], [1.11, 5.44, 2.34], [6.76, 8.77, 0.37], [4.1, 9.59, 10.46], [9.17, 2.59, 1.12], [0.97, 2.35, 5.05], [6.54, 3.07, 0.91], [1.12, 7.5, 6.84], [7.66, 5.42, 0.38], [5.8, 5.17, 5.91], [3.66, 8.89, 6.21], [5.86, 5.52, 2.47], [4.18, 2.27, 10.33], [9.74, 8.71, 1.22], [8.54, 9.89, 9.01], [3.59, 6.46, 4.23], [1.18, 10.53, 6.47], [1.41, 5.25, 5.25], [10.22, 7.56, 9.27], [3.43, 3.37, 2.71], [6.07, 2.95, 4.3], [7.87, 0.02, 1.84], [2.5, 0.03, 1.57], [7.68, 6.12, 8.02], [1.65, 5.81, 9.27], [4.44, 8.94, 3.13], [7.6, 7.78, 2.77], [0.97, 10.42, 10.24], [6.29, 0.64, 9.75], [2.08, 8.0, 1.2], [5.3, 0.85, 1.91], [10.65, 0.7, 2.39], [3.6, 0.43, 7.8], [5.38, 5.05, 9.23], [3.54, 5.3, 0.19], [9.84, 4.52, 10.22], [1.26, 3.05, 0.45], [7.81, 3.08, 9.13], [2.29, 8.5, 9.17], [8.33, 1.74, 3.8], [9.53, 6.9, 5.14], [3.87, 6.54, 7.69], [2.87, 3.79, 8.31], [3.51, 3.45, 5.48], [0.43, 2.74, 7.66], [1.48, 8.8, 3.93], [9.14, 4.68, 3.1], [5.93, 8.77, 8.3], [5.67, 2.76, 7.25], [6.53, 10.5, 4.96], [6.41, 7.62, 5.45], [9.47, 9.52, 4.49], [9.34, 1.09, 6.62], [3.45, 0.6, 4.8]], "Zn": [[6.21, 1.05, 3.6], [10.58, 4.15, 1.51], [0.04, 9.42, 2.82], [8.94, 2.69, 7.65], [7.82, 5.87, 2.35], [0.2, 8.51, 5.47], [0.88, 3.74, 9.32], [8.26, 3.55, 4.47], [2.85, 7.69, 2.98], [5.61, 5.41, 0.46], [1.82, 3.89, 6.51], [4.05, 9.15, 8.49], [6.71, 4.33, 7.99], [5.94, 6.97, 7.32], [8.33, 0.22, 5.29], [2.58, 4.89, 3.69], [5.37, 3.68, 2.64], [3.11, 3.41, 0.79], [5.23, 9.11, 4.97], [1.12, 1.21, 0.86], [8.69, 5.87, 6.44], [10.06, 9.42, 9.98], [4.16, 2.18, 8.36], [8.89, 6.19, 9.54], [1.83, 6.19, 0.67], [8.07, 8.17, 4.67], [2.8, 6.85, 6.0], [5.04, 9.54, 1.45], [10.58, 5.63, 4.09], [5.53, 6.32, 4.27], [2.85, 10.18, 3.33], [2.69, 2.25, 4.14]]}}, "density": {"method": "The volume that VASP's r²SCAN+rVV10 gave after the learned potential's quench.", "known_error": "It was 4% from the measured density (root mean square) in 45 oxide glasses and dense films.", "g_per_cm3": 5.14}, "thermal_conductivity": {"method": "Calculated by the harmonic theory of Allen and Feldman, in r²SCAN+rVV10 without spin, by our plane-wave PAW DFT code. That relaxed the cell's atoms again at its volume, to 0.003 eV/Å, and found its force constants by perturbation theory, at 500 eV and Γ. They were interpolated to 4×4×4 wavevectors, with the long-ranged forces of the Born charges. A mode's diffusivity sums its couplings to the others by the heat flux, and we gave that sum's delta function a Gaussian's standard deviation of 1 meV, which is four spacings of the lower half of the modes. The modes have Bose–Einstein statistics, and the structure is frozen at every temperature. Anharmonicity, the long free paths of sound waves, any electrons' heat and a film's interfaces are left out.", "known_error": "It usually reads low, and it failed its check on films. For about 55 bulk oxide glasses at room temperature, it gave a median 0.8 of the measured value, and 0.65 to 1.1 for eight in ten. About a quarter of those were measured as diffusivities, which we multiplied by our own heat capacities. For 19 oxide and nitride films the median was 0.8 too, but that range was 0.5 to 1.6, and it predicted the changes between one laboratory's films no better than assuming none. In–Zn and In–Ga–Zn oxides read 0.45 to 0.75, and no oxide of Hf or Zr could be checked. Other temperatures are nearly unchecked, and the cold values can be much lower still, as Si₃N₄'s was at 100 K.", "at_300_k_w_per_m_k": 0.684, "along_x_y_and_z_at_300_k_w_per_m_k": [0.718, 0.64, 0.694], "by_temperature_w_per_m_k": {"100 K": 0.425, "150 K": 0.536, "200 K": 0.606, "250 K": 0.652, "300 K": 0.684, "400 K": 0.722, "500 K": 0.743, "600 K": 0.756}}, "dielectric_response": {"method": "Perturbation theory in r²SCAN+rVV10 by our DFT code, on a shifted 2×2×2 mesh, with the ions' part from the harmonic modes at Γ. One soft mode can dominate that part in a cell.", "known_error": "These weren't themselves checked against measurements. In 356 oxide cells both constants were a median 2% above those of a method in VASP, whose static constant erred by about 25% against measured oxides. That one was 1.6 to 1.8 times too high for five of nine films with much La or Zr, and only 0.4 to 0.6 of the four highest measured constants, those of Nb₂O₅, SrTa₂O₆, LaLuO₃ and a bismuth borate.", "electronic_dielectric_constant": 3.73, "static_dielectric_constant": 11.2, "mean_born_charges_e": {"Ge": 3.31, "O": -1.92, "Zn": 2.1}}, "notes_on_the_results": {"remarks": ["One melt gave no relaxation. The relaxation stalled."]}, "run_times": ["r²SCAN+rVV10 relaxation, perturbation theory with a field and Allen–Feldman sums in our DFT code (97 atoms): 635 s on 16 vCPUs (Intel Xeon)."]}